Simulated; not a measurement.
{"formula": "Cu6SnWS8", "space_group": "F-43m", "property": "point defect", "of": {"defect": "Nb on W's site"}, "method": {"name": "HSE06 supercell at one k-point, with the atoms held where r²SCAN left them after a search in PBEsol, and corrected for its size", "program": "VASP 6.6.1, with our DFT code for the band gap and the permittivities, and pydefect 0.10.1 for the correction", "known_error": "Only two deep acceptors' levels were checked, which were 0.06 and 0.13 eV deeper than measured."}, "notes": ["Charges from +3 to −1 were calculated, in a supercell of 64 atoms whose images lie 10.8 Å apart. There, at one mean-value k-point, away from Γ, VASP relaxed twelve defect structures with PBEsol, and then, with r²SCAN, the best at each charge that the defect held. A relaxation stops, often at its first step in the second functional, once it is predicted to gain under 4 meV more in the first or 8 meV in the second, and that gain is counted. One that runs out of steps may have up to 50 meV left. The size correction (after Kumagai and Oba) uses a static permittivity of 8.4.", "Where Nb has a partly filled d or f shell, its levels are less sure, since its structures and spins are r²SCAN's, and a hybrid too can misplace such a shell.", "Each charge's spin was chosen in PBEsol, at a k-point that splits degenerate levels, so a higher one may be the true one. Only the nearest neighbours are listed, so longer bonds may be left out.", "The remaining notes are on the crystal's structure and ground state.", "r²SCAN puts Cu's and Ag's filled d levels too high, so such a compound's gap is typically 0.6 to 1.1 eV too narrow, and can close."], "caution": "Some of these results are doubtful; see the notes after them.", "values": {"host_band_gap_eV": 1.6, "stable_charges": [0, -1], "transition_levels": [{"charges": "0/-1", "above_valence_band_eV": null, "below_conduction_band_eV": null}]}, "structure": {"cell": {"a": 10.808}, "sites": [["Cu", "24f", 0.2515, 0, 0], ["Sn", "4c", 0.25, 0.25, 0.25], ["W", "4a", 0, 0, 0], ["S", "16e", 0.3803, 0.3803, 0.3803], ["S", "16e", 0.8795, 0.8795, 0.8795]], "relaxed_in": "r²SCAN", "starting_structure": "a calculated one from the Materials Cloud three-dimensional crystals database, as copied in the data set Massive Atomic Diversity"}, "ground_state": {"method": "r²SCAN", "program": "our DFT code", "energy_above_hull_meV_per_atom": 0, "magnetic_order": "none"}, "notes_on_the_results": {"notes": ["VASP then ran HSE06 on three of the defect's structures and on the perfect cell, with the atoms held. Those are the states that were stable in r²SCAN or might become so, and the hybrid hasn't tested any other charge. The valence-band top is the perfect cell's highest level, moved by r²SCAN's step from its k-point to the true top, and the gap of 1.6 eV is HSE06's by our DFT code. These values leave out spin–orbit coupling, which narrows the ground state's gap by 0.03 eV.", "A carrier is widely spread in the hybrid. In so small a cell its exchange with itself and the size correction then make its level too deep, so that isn't settled. In our tests such acceptors came out 0.15 to 0.35 eV deeper than measured.", "A charge of +1 isn't counted, since its last carriers are probably the band's own, which only so small a cell holds near the defect.", "As the Fermi level rises through the gap, the defect's charge seems to go from +1 to 0, then −1. (+1/0) isn't settled, and came out 0.03 eV above the valence-band top and 1.58 eV below the conduction-band bottom. (0/−1) isn't settled, and came out 0.35 eV above the valence-band top and 1.25 eV below the conduction-band bottom.", "Counting from the valence-band top, the study from r²SCAN's energies, in the same gap, has (0/−1) at 0.22 eV.", "At a charge of −1, it has 4 S at 2.31 Å and 6 Cu at 2.74 Å, where W had 4 S at 2.26 Å and 6 Cu at 2.72 Å. At a charge of 0, with one unpaired electron, it has 4 S at 2.31 Å and 6 Cu at 2.75 Å, where W had 4 S at 2.26 Å and 6 Cu at 2.72 Å. At a charge of +1, with two unpaired electrons, it has 4 S at 2.31 Å and 6 Cu at 2.75 Å, where W had 4 S at 2.26 Å and 6 Cu at 2.72 Å.", "At a charge of +1 and 0 a carrier has a wide orbital, which in so small a cell gains up to 0.10 eV too much by exchange with itself, so it may be bound that much less.", "The remaining notes are on the crystal's structure and ground state.", "Learned potentials relaxed some other structures of this formula and put them higher, and DFT didn't calculate them, so one may still be lower."]}, "run_times": {"this_property": ["Our DFT code, r²SCAN single point (16 atoms, 3×3×3 k-mesh): 11 s on 4 vCPUs (AMD EPYC).", "Our DFT code, HSE06 single point (16 atoms, 4×4×4 k-mesh): 38 s on 16 vCPUs (AMD EPYC).", "Our DFT code, r²SCAN single point with band energies (16 atoms, 4×4×4 k-mesh, bands at 4 k-points): 13 s on 4 vCPUs (AMD EPYC).", "Our DFT code, r²SCAN DFPT Γ-point phonons, permittivity and Born charges with their ground state (16 atoms, 5×5×5 k-mesh, further k-points of its own for the field's response): 98 s on 16 vCPUs (AMD EPYC).", "pydefect, finite-size charge corrections, 15 runs: 2 to 3 s each on 4 vCPUs (AMD EPYC), summing to 37 s.", "Its runs, timed or not, include those on the perfect crystal, and the semilocal search for the defect's structures."]}}